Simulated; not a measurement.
{"material": "amorphous Ge₀.₆Si₀.₄O₂ on Si", "family": "amorphous insulators on silicon, germanium and other cubic channels", "design": {"channel": "Si", "host": "Ge", "guest": "Si", "share": 0.4, "nitrogen": 0}, "what": "one periodic stack of amorphous Ge₀.₆Si₀.₄O₂ and Si(001), with two interfaces", "formula": "Ge25O100Si105", "method": "A stack is periodic, with two abrupt interfaces on Si(001), and has no native oxide, interlayer, hydrogen or fixed charge. The insulator has just enough extra anions to take the electrons of the faces' cut bonds. The insulator was melted and quenched between the faces by the learned potential PET-MAD, with every mass set to 25 u, under restraints that keep the channel whole, its back bonds free of anions, the anions apart and the film unpolarised. Then r²SCAN relaxed it for up to about eight steps at one k-point, with the channel's inner planes held, and lined up the two sides by the potentials at their atoms. The insulator's edges are medians over 6 cells of the glass alone, which PET-MAD quenched and r²SCAN relaxed. They are from PBE0 with 1/ε∞ of exact exchange, in one snapshot of PET-MAD's zero-point and 300 K vibrations. The channel's edges are HSE06's at r²SCAN's lattice, with the valence edge raised as spin–orbit coupling raises r²SCAN's. The code is our DFT code, but for the channel's lattice and spin–orbit shift and the glass's ε∞, which are VASP's.", "check_against_measurements": {"summary": "This method failed its check, against internal photoemission from one group on 12 channels and photoemission from seven groups on silicon. Between channels, a change in the insulator's conduction edge over the channel's valence edge was 0.68 eV off (root mean square), where 0.5 was allowed and predicting no change gives 0.70. A change of insulator was 0.69 eV off for electrons, against 0.64, and 0.87 for holes, against 0.92. Without silica, both were about twice as far off as predicting no change. Against internal photoemission, the conduction edges of insulators other than silica lay 0.5 eV too low on silicon, on average, and 0.5 eV too high on germanium. Barriers for holes were 0.7 eV too high on average, and Al₂O₃'s and HfO₂'s on silicon 0.9 to 2.3 eV too high. Nine of the alloy channels weren't compared, SiGe among them. The channel's gap, which the barrier for electrons subtracts, is unchecked, as are the density, the permittivity and the bonds.", "properties": {}}, "caveats": ["The potential feels no long-range field, and it sets where the ions near the interface end up, and so the interface's dipole. Melting eight pairs again in r²SCAN moved their mean barriers by up to 0.7 eV, and the standard errors leave that out.", "A stack has a gap if r²SCAN gives it over 0.3 eV at its one k-point. The others are averaged in, and the mean is unsound if they are the majority.", "By our own rule, a cell is partly crystallised if its cations' strongest Bragg peak is over half a perfect crystal's. Glassy ones have 0.15 to 0.4 of it, and some lie between.", "The hybrid's gaps of these glasses can miss those of real films by about 2 eV either way. Silica's is 9.9 eV against a measured 8.9 (Afanas'ev and Stesmans, 2000)."], "this_stack": {"electron_barrier_ev": null, "hole_barrier_ev": null, "r2scan_gap_at_one_k_point_ev": 0.232}, "mean_of_all_stacks": {"electron_barrier_ev": null, "hole_barrier_ev": null, "percent_with_a_gap": 0.0}, "partly_crystallised": false, "strongest_bragg_peak_of_the_cations": 0.205, "mean_atom_of_the_channel_faces": {"bonds_to_insulator_anions": 2.062, "bonds_to_insulator_cations": 0.0, "bonds_along_the_face": 0.0, "share_with_under_four_bonds": 0.0}, "largest_force_left_ev_angstrom": 0.113, "quench_ps": 13.8, "structure_from_learned_potential": {"lattice_angstrom": [[10.88, 0.0, 0.0], [0.0, 10.88, 0.0], [0.0, 0.0, 34.826]], "sites_fractional": [["Si", 0.9684, 0.0113, 0.3937], ["Si", 0.3071, 0.252, 0.4107], ["Si", 0.9745, 0.4758, 0.3836], ["Si", 0.266, 0.7667, 0.3917], ["Si", 0.4814, 0.9651, 0.3873], ["Si", 0.7524, 0.2826, 0.392], ["Si", 0.4637, 0.4886, 0.3879], ["Si", 0.7895, 0.779, 0.395], ["Si", 0.1238, 0.3661, 0.35], ["Si", 0.3708, 0.128, 0.3553], ["Si", 0.1188, 0.8876, 0.3571], ["Si", 0.3612, 0.627, 0.3489], ["Si", 0.6127, 0.3819, 0.3516], ["Si", 0.857, 0.1338, 0.3518], ["Si", 0.6311, 0.8628, 0.3526], ["Si", 0.8756, 0.6334, 0.3507], ["Si", 0.9959, 0.2465, 0.3124], ["Si", 0.247, 0.0029, 0.3148], ["Si", 0.0051, 0.7566, 0.3136], ["Si", 0.2421, 0.4953, 0.3115], ["Si", 0.4968, 0.2475, 0.3134], ["Si", 0.7449, 0.9978, 0.3129], ["Si", 0.5001, 0.7454, 0.3125], ["Si", 0.7467, 0.5039, 0.3131], ["Si", 0.125, 0.125, 0.2733], ["Si", 0.375, 0.375, 0.2733], ["Si", 0.125, 0.625, 0.2733], ["Si", 0.375, 0.875, 0.2733], ["Si", 0.625, 0.125, 0.2733], ["Si", 0.875, 0.375, 0.2733], ["Si", 0.625, 0.625, 0.2733], ["Si", 0.875, 0.875, 0.2733], ["Si", 0.0, 0.0, 0.2343], ["Si", 0.25, 0.25, 0.2343], ["Si", 0.0, 0.5, 0.2343], ["Si", 0.25, 0.75, 0.2343], ["Si", 0.5, 0.0, 0.2343], ["Si", 0.75, 0.25, 0.2343], ["Si", 0.5, 0.5, 0.2343], ["Si", 0.75, 0.75, 0.2343], ["Si", 0.125, 0.375, 0.1952], ["Si", 0.375, 0.125, 0.1952], ["Si", 0.125, 0.875, 0.1952], ["Si", 0.375, 0.625, 0.1952], ["Si", 0.625, 0.375, 0.1952], ["Si", 0.875, 0.125, 0.1952], ["Si", 0.625, 0.875, 0.1952], ["Si", 0.875, 0.625, 0.1952], ["Si", 0.0, 0.25, 0.1562], ["Si", 0.25, 0.0, 0.1562], ["Si", 0.0, 0.75, 0.1562], ["Si", 0.25, 0.5, 0.1562], ["Si", 0.5, 0.25, 0.1562], ["Si", 0.75, 0.0, 0.1562], ["Si", 0.5, 0.75, 0.1562], ["Si", 0.75, 0.5, 0.1562], ["Si", 0.125, 0.125, 0.1171], ["Si", 0.375, 0.375, 0.1171], ["Si", 0.125, 0.625, 0.1171], ["Si", 0.375, 0.875, 0.1171], ["Si", 0.625, 0.125, 0.1171], ["Si", 0.875, 0.375, 0.1171], ["Si", 0.625, 0.625, 0.1171], ["Si", 0.875, 0.875, 0.1171], ["Si", 0.0077, 0.9939, 0.0793], ["Si", 0.2513, 0.2489, 0.0775], ["Si", 0.0068, 0.4937, 0.0771], ["Si", 0.2553, 0.7475, 0.0766], ["Si", 0.504, 0.9974, 0.0758], ["Si", 0.7558, 0.243, 0.0788], ["Si", 0.4972, 0.5044, 0.0799], ["Si", 0.7541, 0.7469, 0.0779], ["Si", 0.1308, 0.3706, 0.0355], ["Si", 0.378, 0.1269, 0.0378], ["Si", 0.1285, 0.8702, 0.0383], ["Si", 0.3848, 0.6277, 0.0363], ["Si", 0.6229, 0.3726, 0.0462], ["Si", 0.8895, 0.1209, 0.0407], ["Si", 0.636, 0.8726, 0.0365], ["Si", 0.8836, 0.6211, 0.0399], ["Si", 0.0261, 0.2185, 0.997], ["Si", 0.2353, 0.0153, 0.0004], ["Si", 0.9917, 0.7558, 0.9981], ["Si", 0.2782, 0.4828, 0.9986], ["Si", 0.4874, 0.2805, 0.0032], ["Si", 0.7954, 0.9738, 0.002], ["Si", 0.5458, 0.7191, 0.9965], ["Si", 0.7374, 0.5011, 0.0079], ["O", 0.2187, 0.7637, 0.5108], ["Si", 0.2438, 0.0751, 0.856], ["O", 0.7784, 0.4166, 0.9724], ["O", 0.0178, 0.2774, 0.8639], ["Ge", 0.6875, 0.3616, 0.8674], ["Si", 0.008, 0.488, 0.4668], ["O", 0.2779, 0.0965, 0.6159], ["O", 0.5584, 0.6462, 0.5716], ["O", 0.371, 0.9605, 0.4859], ["Si", 0.7868, 0.1984, 0.7948], ["O", 0.1099, 0.0529, 0.837], ["O", 0.5283, 0.381, 0.4739], ["O", 0.7157, 0.0521, 0.6423], ["O", 0.9186, 0.0506, 0.8967], ["O", 0.7699, 0.9095, 0.7859], ["O", 0.9739, 0.6957, 0.6221], ["Si", 0.1038, 0.5654, 0.9319], ["Ge", 0.9325, 0.266, 0.7168], ["O", 0.886, 0.8817, 0.6623], ["O", 0.1755, 0.2544, 0.4327], ["O", 0.5735, 0.1462, 0.4927], ["O", 0.0774, 0.1497, 0.4995], ["O", 0.2438, 0.9943, 0.8952], ["Si", 0.9789, 0.6711, 0.8639], ["Ge", 0.1658, 0.3459, 0.8678], ["O", 0.7262, 0.3195, 0.5082], ["Ge", 0.1402, 0.546, 0.8054], ["Si", 0.3598, 0.9912, 0.9234], ["O", 0.2514, 0.9214, 0.7626], ["O", 0.742, 0.4339, 0.5752], ["O", 0.8456, 0.6393, 0.8836], ["O", 0.194, 0.9766, 0.5478], ["O", 0.0898, 0.6588, 0.8941], ["Si", 0.9604, 0.843, 0.6241], ["Si", 0.8149, 0.8965, 0.5452], ["O", 0.6391, 0.6035, 0.9937], ["O", 0.131, 0.1152, 0.9854], ["O", 0.0991, 0.9036, 0.624], ["O", 0.6883, 0.9461, 0.7152], ["O", 0.8652, 0.0253, 0.527], ["O", 0.7118, 0.3144, 0.6484], ["Si", 0.1591, 0.565, 0.7172], ["Ge", 0.0292, 0.5623, 0.6419], ["O", 0.8075, 0.349, 0.9014], ["Si", 0.3573, 0.194, 0.64], ["O", 0.9749, 0.4922, 0.9403], ["O", 0.6833, 0.5695, 0.6431], ["O", 0.5479, 0.3344, 0.892], ["O", 0.3735, 0.868, 0.4002], ["Ge", 0.8795, 0.8032, 0.7994], ["O", 0.8792, 0.8954, 0.406], ["O", 0.4687, 0.9115, 0.9042], ["Ge", 0.7672, 0.4459, 0.6248], ["Si", 0.881, 0.3806, 0.9405], ["O", 0.265, 0.4886, 0.6938], ["O", 0.0346, 0.5683, 0.6917], ["O", 0.1708, 0.4408, 0.9068], ["Si", 0.6317, 0.2744, 0.4763], ["O", 0.9124, 0.2795, 0.5485], ["O", 0.5247, 0.9378, 0.772], ["O", 0.3841, 0.3792, 0.9879], ["O", 0.7158, 0.8756, 0.9122], ["Si", 0.0574, 0.2104, 0.4573], ["O", 0.0002, 0.8044, 0.7652], ["O", 0.2297, 0.6997, 0.4318], ["O", 0.1268, 0.4992, 0.7576], ["O", 0.7649, 0.0548, 0.9642], ["O", 0.0222, 0.5387, 0.4233], ["Ge", 0.306, 0.889, 0.5258], ["Ge", 0.5246, 0.5402, 0.4715], ["O", 0.8894, 0.8642, 0.9887], ["O", 0.8354, 0.7877, 0.5134], ["O", 0.3886, 0.1844, 0.4432], ["O", 0.3092, 0.3339, 0.6361], ["Ge", 0.7843, 0.6712, 0.4834], ["O", 0.5492, 0.7933, 0.6273], ["O", 0.8936, 0.1019, 0.7068], ["Ge", 0.9767, 0.1368, 0.5389], ["O", 0.3586, 0.146, 0.7621], ["O", 0.6676, 0.9, 0.5549], ["O", 0.6827, 0.1222, 0.7708], ["O", 0.6595, 0.1201, 0.8962], ["O", 0.7118, 0.2759, 0.8268], ["O", 0.3473, 0.1553, 0.6853], ["O", 0.7587, 0.7166, 0.4359], ["Ge", 0.716, 0.6443, 0.8534], ["O", 0.3102, 0.9474, 0.9654], ["O", 0.6957, 0.1966, 0.575], ["O", 0.6981, 0.2516, 0.4348], ["Ge", 0.5492, 0.6294, 0.6227], ["Si", 0.7673, 0.3066, 0.5522], ["Ge", 0.4682, 0.0665, 0.465], ["Ge", 0.1583, 0.0189, 0.5948], ["O", 0.551, 0.9984, 0.4278], ["O", 0.0517, 0.6925, 0.9622], ["O", 0.8901, 0.876, 0.5844], ["O", 0.039, 0.1195, 0.5846], ["O", 0.7706, 0.6845, 0.8077], ["O", 0.21, 0.6939, 0.8047], ["O", 0.9615, 0.8074, 0.8436], ["O", 0.6401, 0.616, 0.4966], ["Si", 0.2948, 0.477, 0.6479], ["Ge", 0.6558, 0.1857, 0.6236], ["O", 0.2176, 0.4268, 0.8271], ["O", 0.1775, 0.5326, 0.6245], ["O", 0.3874, 0.5891, 0.4912], ["O", 0.5271, 0.571, 0.4221], ["O", 0.5904, 0.7198, 0.8752], ["O", 0.9941, 0.1025, 0.4307], ["Ge", 0.9773, 0.1241, 0.8549], ["O", 0.6537, 0.5015, 0.8472], ["O", 0.3627, 0.3912, 0.4059], ["O", 0.4095, 0.1308, 0.928], ["O", 0.2229, 0.5535, 0.9624], ["Ge", 0.7732, 0.0248, 0.915], ["Ge", 0.7993, 0.0019, 0.6826], ["Si", 0.5794, 0.8146, 0.9106], ["O", 0.5367, 0.7562, 0.9517], ["O", 0.4971, 0.183, 0.6263], ["Ge", 0.3803, 0.9984, 0.7819], ["O", 0.4143, 0.8696, 0.5615], ["O", 0.1133, 0.2202, 0.7296], ["O", 0.0009, 0.5701, 0.8292], ["O", 0.8631, 0.3827, 0.3967], ["Ge", 0.5541, 0.8098, 0.576], ["O", 0.4204, 0.5505, 0.6385], ["O", 0.2036, 0.7061, 0.7246], ["Ge", 0.1628, 0.7876, 0.7661], ["Si", 0.6669, 0.9782, 0.7603], ["O", 0.8689, 0.1013, 0.82], ["O", 0.9559, 0.2615, 0.9579], ["Ge", 0.2432, 0.644, 0.4787], ["O", 0.89, 0.552, 0.4869], ["Ge", 0.5479, 0.2053, 0.9209], ["O", 0.9861, 0.3398, 0.4659], ["O", 0.2656, 0.2189, 0.8665], ["O", 0.3565, 0.0198, 0.8306], ["Ge", 0.2569, 0.1741, 0.7252], ["O", 0.1349, 0.5295, 0.4881], ["O", 0.8742, 0.2754, 0.7668], ["O", 0.5798, 0.2409, 0.9688], ["O", 0.9253, 0.4468, 0.6309]]}, "structure_after_r2scan": {"lattice_angstrom": [[10.88, 0.0, 0.0], [0.0, 10.88, 0.0], [0.0, 0.0, 34.826]], "sites_fractional": [["Si", 0.9661, 0.0081, 0.393], ["Si", 0.3128, 0.2423, 0.4112], ["Si", 0.9703, 0.479, 0.3845], ["Si", 0.2658, 0.7694, 0.3923], ["Si", 0.4829, 0.9645, 0.3875], ["Si", 0.752, 0.283, 0.3911], ["Si", 0.4624, 0.4853, 0.3876], ["Si", 0.7883, 0.7764, 0.3941], ["Si", 0.113, 0.3769, 0.347], ["Si", 0.3732, 0.1269, 0.3548], ["Si", 0.1186, 0.8878, 0.3577], ["Si", 0.3605, 0.6283, 0.3501], ["Si", 0.6126, 0.3824, 0.3515], ["Si", 0.8548, 0.132, 0.3521], ["Si", 0.6313, 0.8622, 0.3521], ["Si", 0.8745, 0.6337, 0.3493], ["Si", 0.9937, 0.2422, 0.3124], ["Si", 0.2468, 0.0017, 0.315], ["Si", 0.0067, 0.7575, 0.3136], ["Si", 0.246, 0.4973, 0.3116], ["Si", 0.4978, 0.2477, 0.3133], ["Si", 0.7449, 0.9972, 0.3125], ["Si", 0.4993, 0.7447, 0.3126], ["Si", 0.7463, 0.5022, 0.3127], ["Si", 0.125, 0.125, 0.2733], ["Si", 0.375, 0.375, 0.2733], ["Si", 0.125, 0.625, 0.2733], ["Si", 0.375, 0.875, 0.2733], ["Si", 0.625, 0.125, 0.2733], ["Si", 0.875, 0.375, 0.2733], ["Si", 0.625, 0.625, 0.2733], ["Si", 0.875, 0.875, 0.2733], ["Si", 0.0, 0.0, 0.2343], ["Si", 0.25, 0.25, 0.2343], ["Si", 0.0, 0.5, 0.2343], ["Si", 0.25, 0.75, 0.2343], ["Si", 0.5, 0.0, 0.2343], ["Si", 0.75, 0.25, 0.2343], ["Si", 0.5, 0.5, 0.2343], ["Si", 0.75, 0.75, 0.2343], ["Si", 0.125, 0.375, 0.1952], ["Si", 0.375, 0.125, 0.1952], ["Si", 0.125, 0.875, 0.1952], ["Si", 0.375, 0.625, 0.1952], ["Si", 0.625, 0.375, 0.1952], ["Si", 0.875, 0.125, 0.1952], ["Si", 0.625, 0.875, 0.1952], ["Si", 0.875, 0.625, 0.1952], ["Si", 0.0, 0.25, 0.1562], ["Si", 0.25, 0.0, 0.1562], ["Si", 0.0, 0.75, 0.1562], ["Si", 0.25, 0.5, 0.1562], ["Si", 0.5, 0.25, 0.1562], ["Si", 0.75, 0.0, 0.1562], ["Si", 0.5, 0.75, 0.1562], ["Si", 0.75, 0.5, 0.1562], ["Si", 0.125, 0.125, 0.1171], ["Si", 0.375, 0.375, 0.1171], ["Si", 0.125, 0.625, 0.1171], ["Si", 0.375, 0.875, 0.1171], ["Si", 0.625, 0.125, 0.1171], ["Si", 0.875, 0.375, 0.1171], ["Si", 0.625, 0.625, 0.1171], ["Si", 0.875, 0.875, 0.1171], ["Si", 0.0079, 0.9941, 0.0792], ["Si", 0.2518, 0.2487, 0.0775], ["Si", 0.0063, 0.4942, 0.0772], ["Si", 0.2554, 0.7473, 0.0766], ["Si", 0.5043, 0.9969, 0.0761], ["Si", 0.7555, 0.2435, 0.0788], ["Si", 0.497, 0.5039, 0.0799], ["Si", 0.7545, 0.7463, 0.0781], ["Si", 0.1305, 0.3712, 0.0357], ["Si", 0.3797, 0.1274, 0.038], ["Si", 0.1288, 0.8701, 0.038], ["Si", 0.3837, 0.6266, 0.036], ["Si", 0.6226, 0.3727, 0.0458], ["Si", 0.8888, 0.1216, 0.0406], ["Si", 0.6351, 0.8714, 0.0367], ["Si", 0.884, 0.622, 0.0397], ["Si", 0.0276, 0.2183, 0.9976], ["Si", 0.2359, 0.0172, 0.0014], ["Si", 0.9918, 0.7567, 0.9981], ["Si", 0.2774, 0.4815, 0.9985], ["Si", 0.4868, 0.2816, 0.0029], ["Si", 0.7958, 0.9717, 0.003], ["Si", 0.5452, 0.7166, 0.9976], ["Si", 0.7373, 0.5026, 0.0084], ["O", 0.2214, 0.7672, 0.5121], ["Si", 0.241, 0.0727, 0.8566], ["O", 0.7818, 0.4136, 0.9743], ["O", 0.0115, 0.2698, 0.864], ["Ge", 0.6909, 0.3613, 0.8676], ["Si", 0.0109, 0.4876, 0.4669], ["O", 0.2624, 0.1045, 0.6204], ["O", 0.5592, 0.6437, 0.5724], ["O", 0.3898, 0.9485, 0.4886], ["Si", 0.7896, 0.1909, 0.796], ["O", 0.1076, 0.0473, 0.8374], ["O", 0.5239, 0.3783, 0.4721], ["O", 0.7094, 0.051, 0.6373], ["O", 0.9172, 0.0422, 0.8985], ["O", 0.7798, 0.9076, 0.7767], ["O", 0.9697, 0.6945, 0.6209], ["Si", 0.1014, 0.5667, 0.9319], ["Ge", 0.9344, 0.2628, 0.7169], ["O", 0.875, 0.8824, 0.6592], ["O", 0.1726, 0.2467, 0.4272], ["O", 0.5785, 0.1473, 0.4925], ["O", 0.0804, 0.1457, 0.4972], ["O", 0.2419, 0.9928, 0.8958], ["Si", 0.9774, 0.6757, 0.8643], ["Ge", 0.1583, 0.342, 0.8678], ["O", 0.7243, 0.33, 0.5063], ["Ge", 0.1338, 0.5445, 0.8057], ["Si", 0.3585, 0.9925, 0.924], ["O", 0.2537, 0.918, 0.7636], ["O", 0.7513, 0.4364, 0.5739], ["O", 0.845, 0.6457, 0.8844], ["O", 0.205, 0.9856, 0.5489], ["O", 0.0893, 0.6603, 0.8937], ["Si", 0.9544, 0.8419, 0.6222], ["Si", 0.8137, 0.8941, 0.5425], ["O", 0.642, 0.6045, 0.9918], ["O", 0.1327, 0.1162, 0.9854], ["O", 0.0927, 0.9034, 0.6224], ["O", 0.6749, 0.9621, 0.7117], ["O", 0.8646, 0.0224, 0.5241], ["O", 0.7065, 0.3119, 0.6451], ["Si", 0.1558, 0.5677, 0.7175], ["Ge", 0.029, 0.5642, 0.6417], ["O", 0.806, 0.3476, 0.9029], ["Si", 0.3575, 0.2001, 0.6394], ["O", 0.9717, 0.4943, 0.9397], ["O", 0.6865, 0.5655, 0.6428], ["O", 0.5486, 0.3301, 0.8898], ["O", 0.3744, 0.8698, 0.4012], ["Ge", 0.8786, 0.8058, 0.7991], ["O", 0.8776, 0.8921, 0.4058], ["O", 0.4671, 0.9129, 0.9048], ["Ge", 0.7704, 0.4431, 0.6239], ["Si", 0.8817, 0.38, 0.9416], ["O", 0.2606, 0.4897, 0.6939], ["O", 0.0332, 0.5756, 0.6911], ["O", 0.1654, 0.4417, 0.9053], ["Si", 0.6316, 0.276, 0.4753], ["O", 0.9132, 0.2778, 0.5442], ["O", 0.5261, 0.9354, 0.7718], ["O", 0.3827, 0.3785, 0.987], ["O", 0.7117, 0.8722, 0.9148], ["Si", 0.0594, 0.2073, 0.4551], ["O", 0.0027, 0.7993, 0.7659], ["O", 0.2284, 0.7047, 0.4329], ["O", 0.1178, 0.5023, 0.7572], ["O", 0.7609, 0.0545, 0.9657], ["O", 0.0237, 0.5403, 0.4233], ["Ge", 0.3119, 0.8888, 0.5283], ["Ge", 0.5226, 0.5381, 0.4712], ["O", 0.8896, 0.8645, 0.9877], ["O", 0.8355, 0.7859, 0.5107], ["O", 0.3787, 0.1751, 0.447], ["O", 0.315, 0.3415, 0.6348], ["Ge", 0.7837, 0.6664, 0.4821], ["O", 0.562, 0.793, 0.6276], ["O", 0.8885, 0.1074, 0.6998], ["Ge", 0.9763, 0.1337, 0.536], ["O", 0.3629, 0.1422, 0.7616], ["O", 0.6659, 0.896, 0.5517], ["O", 0.6807, 0.1209, 0.7723], ["O", 0.6607, 0.1174, 0.8966], ["O", 0.7232, 0.2809, 0.8263], ["O", 0.3633, 0.1696, 0.6853], ["O", 0.7574, 0.7091, 0.4344], ["Ge", 0.7138, 0.6483, 0.8552], ["O", 0.3107, 0.95, 0.9662], ["O", 0.695, 0.2009, 0.5714], ["O", 0.6971, 0.251, 0.4338], ["Ge", 0.5528, 0.6292, 0.6236], ["Si", 0.7699, 0.3104, 0.5497], ["Ge", 0.473, 0.063, 0.4664], ["Ge", 0.1547, 0.022, 0.5952], ["O", 0.5532, 0.0013, 0.4275], ["O", 0.0521, 0.6932, 0.9621], ["O", 0.8877, 0.8719, 0.5817], ["O", 0.0334, 0.1164, 0.5822], ["O", 0.7603, 0.6988, 0.8096], ["O", 0.2114, 0.6883, 0.8053], ["O", 0.9607, 0.8117, 0.8433], ["O", 0.6398, 0.6123, 0.4959], ["Si", 0.2952, 0.4823, 0.6484], ["Ge", 0.65, 0.1856, 0.6195], ["O", 0.2049, 0.4186, 0.8254], ["O", 0.1781, 0.537, 0.6245], ["O", 0.3873, 0.5893, 0.4916], ["O", 0.5224, 0.5698, 0.4219], ["O", 0.5862, 0.7184, 0.8771], ["O", 0.9903, 0.0996, 0.43], ["Ge", 0.9744, 0.1148, 0.8566], ["O", 0.66, 0.5026, 0.8477], ["O", 0.3645, 0.3827, 0.4051], ["O", 0.4076, 0.1326, 0.9269], ["O", 0.221, 0.5493, 0.9618], ["Ge", 0.7706, 0.0209, 0.9169], ["Ge", 0.79, 0.0054, 0.679], ["Si", 0.5743, 0.8136, 0.9126], ["O", 0.5264, 0.7568, 0.9531], ["O", 0.4903, 0.1806, 0.62], ["Ge", 0.382, 0.9957, 0.7829], ["O", 0.4137, 0.8639, 0.5654], ["O", 0.1178, 0.208, 0.723], ["O", 0.9946, 0.5751, 0.8289], ["O", 0.8628, 0.3827, 0.3974], ["Ge", 0.5584, 0.8076, 0.5764], ["O", 0.4204, 0.5592, 0.6405], ["O", 0.205, 0.7064, 0.7252], ["Ge", 0.1647, 0.7846, 0.7674], ["Si", 0.6651, 0.9801, 0.7582], ["O", 0.8632, 0.0893, 0.8222], ["O", 0.9599, 0.2621, 0.9581], ["Ge", 0.2441, 0.6478, 0.4796], ["O", 0.8902, 0.5482, 0.4862], ["Ge", 0.5478, 0.2045, 0.9203], ["O", 0.9944, 0.3391, 0.4646], ["O", 0.2606, 0.217, 0.8662], ["O", 0.3554, 0.02, 0.8311], ["Ge", 0.2641, 0.1686, 0.724], ["O", 0.1358, 0.5327, 0.4884], ["O", 0.8827, 0.2562, 0.7668], ["O", 0.5784, 0.2433, 0.968], ["O", 0.9279, 0.4449, 0.6311]]}, "definitions": "The barrier for holes is the channel's valence edge less the insulator's, and that for electrons is the insulator's conduction edge less the channel's. By our own rule, the glass's valence edge passes over one filled level for every 20 anions, which in oxides usually puts it 0.2 to 0.7 eV under the highest, and with nitrogen can put it further. Its conduction edge passes over up to as many empty levels that are spread over fewer than ten atoms.", "notes_on_the_results": {"why_null": "Most of this design's stacks have no gap, so charge can cross their interfaces and pin the line-up. The mean barriers are left null, as are those of each stack with no gap."}, "run_times": ["r²SCAN and HSE06 on the channel's crystal in our DFT code (8 atoms): 26 s on 16 vCPUs (Intel Xeon).", "melt, quench and vibrations of the glass with PET-MAD, 6 runs (114 atoms): 2,387 to 2,602 s each on 4 vCPUs (AMD EPYC).", "r²SCAN relaxation of the glass in our DFT code, 6 runs (114 atoms): 89 to 183 s each on 16 vCPUs (AMD EPYC).", "levels of the glass in our DFT code, once with HSE06 and twice with dielectric-dependent PBE0, 6 runs (114 atoms): 333 to 648 s each on 16 vCPUs (AMD EPYC, Intel Xeon).", "melt and quench of the insulator on the channel with PET-MAD, 10 runs (230 atoms): 925 to 3,990 s each on 16 vCPUs (AMD EPYC).", "r²SCAN relaxation of the stack in our DFT code, 10 runs (230 atoms): 112 to 563 s each on 16 vCPUs (AMD EPYC, Intel Xeon)."]}